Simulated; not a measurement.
{"formula": "BiMnO3", "space_group": "C2/c", "property": "infrared spectrum", "method": {"name": "r²SCAN+U (U = 1.7 eV on Mn), from the harmonic vibrations at Γ and the Born charges, with those charges from Berry phases, and with the electronic permittivity in PBEsol+U (U = 3.9 eV on Mn)", "program": "dft", "known_error": "In our tests of r²SCAN on 200 measured infrared and Raman lines of 41 crystals, half of the frequencies were within 1.6% and nine in ten within 7%, soft ones worst, but no intensity was compared with a measurement; none of those tests was on a magnet."}, "notes": ["By symmetry, the optical modes are 13Ag + 14Bg, seen in Raman spectra alone; and 15Au + 15Bu, seen in infrared spectra alone.", "Only a few kinds of bond are examined in naming a mode's motion, so it may also stretch others.", "The lines are at their harmonic, transverse frequencies. Stability away from Γ wasn't calculated. Intensities are areas, averaged over directions and for a mole of the formula as it's written. A relative one has the largest as 100, and is null where symmetry forbids the line. Brackets give the direction of the field that is absorbed. Only the main shares of the kinetic energy are given.", "The values leave out spin–orbit coupling.", "The remaining notes are on the crystal's structure and ground state.", "In our tests on oxides, the gap in r²SCAN with a U missed measured ones by 0.5 eV on average, and was about as often too wide as too narrow.", "r²SCAN+U can choose the wrong magnetic order, or give one to a crystal that really has none."], "caution": "Some of these results are doubtful; see the notes after them.", "structure": {"cell": {"a": 9.582, "b": 5.634, "c": 9.891, "beta": 110.74}, "sites": [["Bi", "8f", 0.1366, 0.2163, 0.626], ["Mn", "4c", 0.25, 0.25, 0], ["Mn", "4e", 0, 0.2131, 0.25], ["O", "8f", 0.0981, 0.173, 0.0813], ["O", "8f", 0.1465, 0.4323, 0.3685], ["O", "8f", 0.147, 0.0455, 0.8358]], "relaxed_in": "r²SCAN+U (U = 1.7 eV on Mn)", "starting_structure": "a calculated one from the Materials Project"}, "values": {"infrared_active_lines": 30, "strongest_line_cm-1": 311, "its_intensity_km_per_mol": 804, "total_intensity_km_per_mol": 5396, "highest_polar_longitudinal_frequency_cm-1": 607, "lines": [{"frequency_cm-1": 46, "symmetry": "Ag", "relative_intensity": null, "raman_active": true, "kinetic_energy": "Bi 78%"}, {"frequency_cm-1": 73, "symmetry": "Au (∥ b)", "relative_intensity": 1, "raman_active": false, "kinetic_energy": "Bi 93%"}, {"frequency_cm-1": 73, "symmetry": "Bu (⊥ b)", "relative_intensity": 7, "raman_active": false, "kinetic_energy": "Bi 79%"}, {"frequency_cm-1": 74, "symmetry": "Bg", "relative_intensity": null, "raman_active": true, "kinetic_energy": "Bi 86%"}, {"frequency_cm-1": 85, "symmetry": "Au (∥ b)", "relative_intensity": 0, "raman_active": false, "kinetic_energy": "Bi 91%"}, {"frequency_cm-1": 87, "symmetry": "Bg", "relative_intensity": null, "raman_active": true, "kinetic_energy": "Bi 81%, O 18%"}, {"frequency_cm-1": 88, "symmetry": "Bu (⊥ b)", "relative_intensity": 30, "raman_active": false, "kinetic_energy": "O 58%, Bi 24%, Mn 18%"}, {"frequency_cm-1": 98, "symmetry": "Bg", "relative_intensity": null, "raman_active": true, "kinetic_energy": "Bi 82%"}, {"frequency_cm-1": 99, "symmetry": "Ag", "relative_intensity": null, "raman_active": true, "kinetic_energy": "Bi 96%"}, {"frequency_cm-1": 105, "symmetry": "Au (∥ b)", "relative_intensity": 20, "raman_active": false, "kinetic_energy": "O 56%, Mn 27%, Bi 17%"}, {"frequency_cm-1": 106, "symmetry": "Ag", "relative_intensity": null, "raman_active": true, "kinetic_energy": "Bi 96%"}, {"frequency_cm-1": 131, "symmetry": "Bg", "relative_intensity": null, "raman_active": true, "kinetic_energy": "O 76%, Bi 21%"}, {"frequency_cm-1": 139, "symmetry": "Bu (⊥ b)", "relative_intensity": 38, "raman_active": false, "kinetic_energy": "Mn 37%, Bi 34%, O 29%"}, {"frequency_cm-1": 186, "symmetry": "Ag", "relative_intensity": null, "raman_active": true, "kinetic_energy": "O 57%, Mn 26%, Bi 17%"}, {"frequency_cm-1": 192, "symmetry": "Au (∥ b)", "relative_intensity": 9, "raman_active": false, "kinetic_energy": "Mn 64%, O 28%"}, {"frequency_cm-1": 200, "symmetry": "Bu (⊥ b)", "relative_intensity": 7, "raman_active": false, "kinetic_energy": "O 64%, Mn 34%"}, {"frequency_cm-1": 211, "symmetry": "Bg", "relative_intensity": null, "raman_active": true, "kinetic_energy": "Mn 50%, O 41%"}, {"frequency_cm-1": 221, "symmetry": "Au (∥ b)", "relative_intensity": 2, "raman_active": false, "kinetic_energy": "O 55%, Mn 38%"}, {"frequency_cm-1": 222, "symmetry": "Bu (⊥ b)", "relative_intensity": 11, "raman_active": false, "kinetic_energy": "Mn 58%, O 32%"}, {"frequency_cm-1": 232, "symmetry": "Bg", "relative_intensity": null, "raman_active": true, "kinetic_energy": "Mn 55%, O 38%"}, {"frequency_cm-1": 237, "symmetry": "Bu (⊥ b)", "relative_intensity": 11, "raman_active": false, "kinetic_energy": "Mn 47%, O 47%"}, {"frequency_cm-1": 240, "symmetry": "Au (∥ b)", "relative_intensity": 0, "raman_active": false, "kinetic_energy": "Mn 57%, O 37%"}, {"frequency_cm-1": 243, "symmetry": "Ag", "relative_intensity": null, "raman_active": true, "kinetic_energy": "O 84%"}, {"frequency_cm-1": 275, "symmetry": "Au (∥ b)", "relative_intensity": 0, "raman_active": false, "kinetic_energy": "O 53%, Mn 47%"}, {"frequency_cm-1": 277, "symmetry": "Ag", "relative_intensity": null, "raman_active": true, "kinetic_energy": "O 85%"}, {"frequency_cm-1": 277, "symmetry": "Bu (⊥ b)", "relative_intensity": 31, "raman_active": false, "kinetic_energy": "Mn 58%, O 39%"}, {"frequency_cm-1": 284, "symmetry": "Bg", "relative_intensity": null, "raman_active": true, "kinetic_energy": "O 66%, Mn 25%"}, {"frequency_cm-1": 311, "symmetry": "Bu (⊥ b)", "relative_intensity": 100, "raman_active": false, "kinetic_energy": "O 59%, Mn 40%"}, {"frequency_cm-1": 317, "symmetry": "Bu (⊥ b)", "relative_intensity": 22, "raman_active": false, "kinetic_energy": "O 52%, Mn 46%"}, {"frequency_cm-1": 321, "symmetry": "Au (∥ b)", "relative_intensity": 27, "raman_active": false, "kinetic_energy": "O 69%, Mn 29%"}, {"frequency_cm-1": 321, "symmetry": "Bg", "relative_intensity": null, "raman_active": true, "kinetic_energy": "O 88%"}, {"frequency_cm-1": 341, "symmetry": "Ag", "relative_intensity": null, "raman_active": true, "kinetic_energy": "O 89%"}, {"frequency_cm-1": 349, "symmetry": "Au (∥ b)", "relative_intensity": 43, "raman_active": false, "kinetic_energy": "O 62%, Mn 35%"}, {"frequency_cm-1": 351, "symmetry": "Bg", "relative_intensity": null, "raman_active": true, "kinetic_energy": "O 92%"}, {"frequency_cm-1": 352, "symmetry": "Bu (⊥ b)", "relative_intensity": 54, "raman_active": false, "kinetic_energy": "O 74%, Mn 26%"}, {"frequency_cm-1": 352, "symmetry": "Ag", "relative_intensity": null, "raman_active": true, "kinetic_energy": "O 94%"}, {"frequency_cm-1": 374, "symmetry": "Bu (⊥ b)", "relative_intensity": 40, "raman_active": false, "kinetic_energy": "O 59%, Mn 41%"}, {"frequency_cm-1": 374, "symmetry": "Au (∥ b)", "relative_intensity": 0, "raman_active": false, "kinetic_energy": "O 86%"}, {"frequency_cm-1": 377, "symmetry": "Bg", "relative_intensity": null, "raman_active": true, "kinetic_energy": "O 83%, Mn 16%"}, {"frequency_cm-1": 405, "symmetry": "Ag", "relative_intensity": null, "raman_active": true, "kinetic_energy": "O 92%"}, {"frequency_cm-1": 407, "symmetry": "Au (∥ b)", "relative_intensity": 0, "raman_active": false, "kinetic_energy": "O 94%"}, {"frequency_cm-1": 409, "symmetry": "Ag", "relative_intensity": null, "raman_active": true, "kinetic_energy": "O 91%", "motion": "stretches Mn–O"}, {"frequency_cm-1": 434, "symmetry": "Bg", "relative_intensity": null, "raman_active": true, "kinetic_energy": "O 95%", "motion": "stretches Mn–O"}, {"frequency_cm-1": 438, "symmetry": "Ag", "relative_intensity": null, "raman_active": true, "kinetic_energy": "O 99%"}, {"frequency_cm-1": 454, "symmetry": "Bu (⊥ b)", "relative_intensity": 45, "raman_active": false, "kinetic_energy": "O 82%, Mn 18%", "motion": "stretches Mn–O"}, {"frequency_cm-1": 457, "symmetry": "Bg", "relative_intensity": null, "raman_active": true, "kinetic_energy": "O 99%", "motion": "stretches Mn–O"}, {"frequency_cm-1": 465, "symmetry": "Au (∥ b)", "relative_intensity": 37, "raman_active": false, "kinetic_energy": "O 78%, Mn 20%", "motion": "stretches Mn–O"}, {"frequency_cm-1": 473, "symmetry": "Au (∥ b)", "relative_intensity": 24, "raman_active": false, "kinetic_energy": "O 75%, Mn 25%", "motion": "stretches Mn–O"}, {"frequency_cm-1": 480, "symmetry": "Bu (⊥ b)", "relative_intensity": 16, "raman_active": false, "kinetic_energy": "O 86%"}, {"frequency_cm-1": 509, "symmetry": "Bg", "relative_intensity": null, "raman_active": true, "kinetic_energy": "O 97%"}, {"frequency_cm-1": 509, "symmetry": "Ag", "relative_intensity": null, "raman_active": true, "kinetic_energy": "O 86%", "motion": "stretches Mn–O"}, {"frequency_cm-1": 527, "symmetry": "Bu (⊥ b)", "relative_intensity": 9, "raman_active": false, "kinetic_energy": "O 91%", "motion": "stretches Mn–O"}, {"frequency_cm-1": 554, "symmetry": "Bu (⊥ b)", "relative_intensity": 63, "raman_active": false, "kinetic_energy": "O 88%", "motion": "stretches Mn–O"}, {"frequency_cm-1": 556, "symmetry": "Au (∥ b)", "relative_intensity": 5, "raman_active": false, "kinetic_energy": "O 93%", "motion": "stretches Mn–O"}, {"frequency_cm-1": 563, "symmetry": "Ag", "relative_intensity": null, "raman_active": true, "kinetic_energy": "O 100%", "motion": "stretches Mn–O"}, {"frequency_cm-1": 585, "symmetry": "Bg", "relative_intensity": null, "raman_active": true, "kinetic_energy": "O 89%", "motion": "stretches Mn–O"}, {"frequency_cm-1": 588, "symmetry": "Au (∥ b)", "relative_intensity": 17, "raman_active": false, "kinetic_energy": "O 87%", "motion": "stretches Mn–O"}]}, "measured": ["The measured highest Raman-active phonon that isn't an LO mode is 637 cm⁻¹, at 300 K, by Raman spectroscopy, on a single crystal (Toulemonde et al., Physical Review B, 2014).", "A measured frequency includes anharmonicity, which a harmonic one leaves out, and a mode that the measurement doesn't see can lie higher."], "ground_state": {"method": "r²SCAN+U", "program": "dft", "energy_above_hull_meV_per_atom": 23, "magnetic_order": "ferromagnetic"}, "notes_on_the_results": {"notes": ["HSE06 gave no electronic permittivity. The response to a field didn't converge with the k-points of our usual mesh, and no finer one was run. So PBEsol stood in for HSE06, with a U of 3.9 eV on Mn. In our tests PBEsol+U's value was 8 to 34% above HSE06's in seven magnets, and 81% in one with a narrow gap, so it doesn't compare well with another crystal's in HSE06.", "The Born charges, as means over directions and each element's atoms, are 4.58 for Bi, 3.50 for Mn and −2.70 for O. A line's dipole needn't follow from the mean Born charges, since their principal values run from 2.21 to 4.96 for Mn and from −3.88 to −1.67 for O."]}, "run_times": {"this_property": ["r²SCAN+U finite-difference Γ-point phonons with their ground state (20 atoms, 160 k-points, spin-polarised): 43 min on 16 vCPUs (Intel Xeon).", "r²SCAN+U single point with Berry-phase polarisation, 31 runs (20 atoms, 7×7×7 k-mesh, spin-polarised): 2.4 to 11 min each on 16 vCPUs, summing to 3.8 h.", "HSE06 single point (20 atoms, 32 k-points, spin-polarised): 2.8 min on 16 vCPUs (AMD EPYC).", "HSE06 DFPT permittivity and Born charges with their ground state (20 atoms, 32 k-points, spin-polarised): 30 min on 32 vCPUs (Intel Xeon).", "PBEsol+U single point, 4 runs (20 atoms, spin-polarised): from 10 s (24 k-points, light settings) to 15 s (32 k-points) on 4 vCPUs (Intel Xeon), summing to 47 s.", "PBEsol+U single point (20 atoms, 160 k-points, spin-polarised): 9 s on 16 vCPUs (AMD EPYC).", "PBEsol+U search for the lowest filling of the orbitals, 2 runs (20 atoms, 15 k-points, spin-polarised, light settings): 10 to 13 s each on 4 vCPUs (Intel Xeon).", "PBEsol+U single point with band energies, 3 runs (20 atoms, 160 k-points, spin-polarised): from 14 s (bands at 45 k-points) to 35 s (bands at 164 k-points) on 16 vCPUs, summing to 66 s.", "PBEsol+U DFPT permittivity and Born charges with their ground state, 2 runs (20 atoms, spin-polarised): 6.6 min (160 k-points, 1,280-point k-mesh for the field's response in a reduced basis) and 25 min (640 k-points) on 32 vCPUs (AMD EPYC).", "Together these used 106 vCPU-hours."]}}